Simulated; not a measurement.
{"formula": "Sc4CuAu2Zn", "space_group": "R-3m", "property": "Mössbauer parameters", "of": {"nucleus": "197Au"}, "method": {"name": "r²SCAN", "program": "dft", "known_error": "Those of linear gold(I) were 11 to 38% too small, and those of square-planar gold(III) up to 1.9 mm/s off, most of all where the measured one is near zero."}, "notes": ["Spin–orbit coupling is left out, which can move the gradients at and beside Au. In our tests it moved some heavy elements' by next to nothing, and Bi's in Bi₂Se₃ by over half.", "The line was fitted to shifts from −1.47 to +2.45 mm/s, so one outside that range may be further off."], "structure": {"cell": {"a": 4.722, "c": 23.098}, "sites": [["Sc", "6c", 0, 0, 0.1227], ["Sc", "6c", 0, 0, 0.373], ["Cu", "3a", 0, 0, 0], ["Au", "6c", 0, 0, 0.2478], ["Zn", "3b", 0, 0, 0.5]], "relaxed_in": "r²SCAN", "starting_structure": "a calculated one from the Alexandria database"}, "values": {"sites": {"Au": {"isomer_shift_mm_per_s": null, "quadrupole_splitting_mm_per_s": 0.03, "Vzz_1e21_V_per_m2": 0.32, "asymmetry": 0, "Vzz_axis": "along c (towards a neighbouring Sc)"}}}, "ground_state": {"method": "r²SCAN", "program": "dft", "energy_above_hull_meV_per_atom": 10, "magnetic_order": "none"}, "notes_on_the_results": {"notes": ["The parameters are for atoms at rest. Velocities are for the γ ray of 77.3 keV. The splitting has the sign of eQVzz, for the ground level's tabulated quadrupole moment Q of +547 mb (Stone, IAEA, INDC(NDS)-0833, 2021).", "At Au the isomer shift comes out as +5.80 mm/s.", "By Löwdin's projections in the DFT code, Au's d orbitals hold 9.56 electrons, and dxy + dx²−y² − (dxz + dyz)/2 − dz² is 0.00, with z along the axis of Vzz. These counts move charge from anions to cations, so they compare only between sites with like neighbours, and to about 0.03 electron. A positive imbalance makes Vzz more positive, but uneven p orbitals, which aren't counted, often outweigh it.", "The isomer shift is against a source in Pt, from the density at the nucleus by a straight line that is fitted to the measured shifts of 12 sites. It misses those by nearly a fifth of their range, so the shift isn't given as a value."]}, "run_times": {"this_property": ["r²SCAN single point with electric field gradients (8 atoms, 2,916 k-points): 75 s on 4 vCPUs (Intel Xeon).", "r²SCAN single point with electric field gradients on a coarser k-mesh as a check (8 atoms, 1,372 k-points): 77 s on 4 vCPUs (Intel Xeon).", "r²SCAN single point (8 atoms, 784 k-points): 25 s on 4 vCPUs (AMD EPYC).", "Together these used 12 vCPU-minutes."]}}